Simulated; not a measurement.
{"formula": "Rb2Pt3S4", "space_group": "Fmmm", "property": "spin–orbit splittings at the band edges", "method": {"name": "r²SCAN with spin–orbit coupling", "program": "dft", "known_error": "In our tests on 11 semiconductors with no atom heavier than tellurium, r²SCAN's split-off energies were typically 5% under the measured ones (in Carrier and Wei, arXiv:cond-mat/0403409), while its gaps are usually too narrow, and its spin splittings have had only one test against measurement (Sakano et al., arXiv:1205.3005)."}, "notes": ["The bands, and so the gap, were made self-consistent with spin–orbit coupling, with no atom moved.", "The crystal has an inversion, which with time reversal keeps every level twofold, so no band's spins are split.", "Coordinates of k are in the reciprocal axes of the conventional cell.", "The remaining notes are on the crystal's structure and ground state.", "The gap in r²SCAN+rVV10 is typically 20 to 30% too narrow, by our tests."], "values": {"r²SCAN_gap_without_the_coupling_eV": 1.57, "r²SCAN_gap_with_the_coupling_eV": 1.56, "valence_top_at": "zone-boundary point k = (0, 1, 1)", "conduction_bottom_at": "near k = (0.42, 0.01, 0.97)", "valence_spin_splitting_meV": 0, "valence_spin_splitting_coefficient_α_eV_Å": 0, "conduction_spin_splitting_meV": 0, "conduction_spin_splitting_coefficient_α_eV_Å": 0}, "structure": {"cell": {"a": 6.344, "b": 10.894, "c": 12.715}, "sites": [["Rb", "8i", 0, 0, 0.3479], ["Pt", "4a", 0, 0, 0], ["Pt", "8e", 0.25, 0.25, 0], ["S", "16m", 0, 0.1671, 0.1172]], "relaxed_in": "r²SCAN+rVV10", "starting_structure": "a measured one from the Crystallography Open Database"}, "ground_state": {"method": "r²SCAN+rVV10", "program": "dft", "energy_above_hull_meV_per_atom": 16, "magnetic_order": "none"}, "notes_on_the_results": {"notes": ["Without the coupling, neither edge is a threefold level that lies clear of the other bands, so no split-off energy is given."]}, "run_times": {"this_property": ["r²SCAN single point, 2 runs (9 atoms): 6 s (45 k-points) and 10 s (180 k-points) on 4 vCPUs (AMD EPYC).", "r²SCAN single point with band energies, 3 runs (9 atoms, 45 k-points): from 6 s (bands at 15 k-points) to 13 s (bands at 60 k-points) on 4 vCPUs (AMD EPYC), summing to 27 s.", "r²SCAN+SOC single point with band energies (9 atoms, 45 k-points, with a search for the band edges over many further k-points): 12 s on 16 vCPUs (AMD EPYC).", "Together these used 6.1 vCPU-minutes."]}}